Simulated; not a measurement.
{"formula": "HgO", "space_group": "P3_221", "property": "lattice thermal conductivity", "of": {"temperature_K": 300}, "method": {"name": "the phonons' Boltzmann equation with three-phonon, four-phonon and isotope scattering, and wave-like tunnelling between branches, on forces from r²SCAN+rVV10", "program": "The DFT code, phono3py 4.13 and FourPhonon 1.3, with our own scripts for the force constants", "known_error": "In our test of r²SCAN+rVV10 near 300 K on 14 crystals of layers or chains, and none of molecules, it was typically a factor of 1.4 from the measured value, and mostly too high."}, "notes": ["The conductivity is a mean over directions, for the perfect lattice as it is at 0 K, whether or not that survives to this temperature.", "The force constants were fitted to the forces in 186 randomly displaced supercells, with Born charges found by perturbation theory with r²SCAN.", "Across weak bonds the value is the least sure: in three layered crystals, other random supercells moved it by 11 to 24%, and the ratio of the best direction to the worst by up to 37%.", "The strongest bonds set the cubic forces' share, which says little of a loosely held atom.", "The carriers' medians are weighted by the heat that each mode carries, and that of the free path needn't be the product of the other two. These medians follow whichever modes still carry the heat, so more scattering can raise them.", "Branches are counted from the lowest at each wavevector.", "The phonons' mesh has 2,023 wavevectors, and a listed mode's share of the heat is that of all its equivalent wavevectors together. The modes nearest Γ also stand for the longer waves that the mesh misses, so their shares, and those of the lowest frequencies, depend on the mesh. The four-phonon rates are sampled at random, so the lifetime and share of a mode that is scattered mostly that way can be far off.", "Tunnelling between branches is in the conductivity, and is left out of the shares of the heat and of the medians. Tunnelling isn't calculated again for any figure in grains, with one isotope or without four-phonon scattering.", "The grains' walls are taken to scatter every phonon.", "Wavevectors q are in the reciprocal axes of the conventional cell.", "The values leave out spin–orbit coupling.", "The remaining notes are on the crystal's structure and ground state.", "The gap in r²SCAN+rVV10 is typically 20 to 30% too narrow, by our tests."], "structure": {"cell": {"a": 3.567, "c": 8.732}, "sites": [["Hg", "3a", 0.2426, 0, "2/3"], ["O", "3b", 0.537, 0, "1/6"]], "relaxed_in": "r²SCAN+rVV10", "starting_structure": "a calculated one from the Materials Project"}, "values": {"conductivity_W_per_m_K": 1.9, "conductivity_by_axis_W_per_m_K": {"a": 1.6, "b": 1.6, "c": 2.5}, "isotopically_pure_conductivity_W_per_m_K": 1.9, "conductivity_in_100_nm_grains_W_per_m_K": 1.7, "lattice_thermal_diffusivity_mm2_per_s": 0.86, "isochoric_heat_capacity_MJ_per_m3_K": 2.22, "heat_carriers": {"median_free_path_nm": 6.0, "median_speed_km_per_s": 1.1, "median_lifetime_ps": 5.9, "percent_of_heat_capacity_that_carries_half_the_heat": 7.1}, "frequency_below_which_heat_is_carried_cm-1": {"50%": 47, "90%": 205}, "percent_of_heat_by_frequency_cm-1": {"0 to 50": 55, "50 to 100": 27, "100 to 150": 5, "150 to 200": 3, "200 to 250": 1, "250 to 300": 0, "300 to 350": 0, "350 to 400": 0, "400 to 450": 3, "450 to 500": 2, "over 500": 5}, "percent_of_heat_by_branch": {"1": 18, "2": 18, "3": 16, "4": 12, "5": 6, "6": 4, "7 to 18": 26}, "modes_that_carry_the_most_heat": [{"branch": 3, "at": "q = (1/17, 0, 0)", "equivalent_wavevectors": 6, "frequency_cm-1": 15, "speed_km_per_s": 2.4, "lifetime_ps": 33, "percent_of_heat": 2.6}, {"branch": 2, "at": "q = (1/17, 0, 1/7)", "equivalent_wavevectors": 6, "frequency_cm-1": 11, "speed_km_per_s": 1.3, "lifetime_ps": 92, "percent_of_heat": 1.8}, {"branch": 1, "at": "q = (1/17, 0, 0)", "equivalent_wavevectors": 6, "frequency_cm-1": 7, "speed_km_per_s": 1.2, "lifetime_ps": 77, "percent_of_heat": 1.5}, {"branch": 2, "at": "q = (1/17, 0, 0)", "equivalent_wavevectors": 6, "frequency_cm-1": 8, "speed_km_per_s": 1.3, "lifetime_ps": 66, "percent_of_heat": 1.5}, {"branch": 3, "at": "q = (0, 0, 1/7)", "equivalent_wavevectors": 2, "frequency_cm-1": 14, "speed_km_per_s": 2.5, "lifetime_ps": 50, "percent_of_heat": 1.3}, {"branch": 3, "at": "q = (0, 1/17, 1/7)", "equivalent_wavevectors": 6, "frequency_cm-1": 20, "speed_km_per_s": 2.2, "lifetime_ps": 23, "percent_of_heat": 1.3}, {"branch": 1, "at": "q = (1/17, 0, 1/7)", "equivalent_wavevectors": 6, "frequency_cm-1": 9, "speed_km_per_s": 1.1, "lifetime_ps": 89, "percent_of_heat": 1.2}, {"branch": 1, "at": "q = (0, 1/17, 1/7)", "equivalent_wavevectors": 6, "frequency_cm-1": 10, "speed_km_per_s": 1.4, "lifetime_ps": 45, "percent_of_heat": 0.9}], "heat_capacity_weighted_anharmonic_linewidth_percent_of_frequency": 2.7, "cubic_forces_at_classical_thermal_displacements_percent_of_harmonic": 19, "four_phonon_percent_of_heat_carrying_phonons_scattering": 19, "tunnelling_percent_of_conductivity": 7}, "ground_state": {"method": "r²SCAN+rVV10", "program": "dft", "energy_above_hull_meV_per_atom": 0, "magnetic_order": "none"}, "notes_on_the_results": {"notes": ["The conductivity would be 28% higher without four-phonon scattering, and 4% lower in the relaxation-time approximation.", "Our own correction for the longest sound waves, which phono3py's mesh samples poorly, gives 6% of the conductivity.", "A separate calculation of its harmonic spectrum, by frozen waves, found no imaginary mode at its own wavevectors."]}, "run_times": {"this_property": ["Drawing of randomly displaced supercells: 2 s on 4 vCPUs (AMD EPYC).", "r²SCAN+rVV10 single point, 164 runs: from 18 s (18 atoms, 18 k-points) to 1.9 min (30 atoms, 12 k-points) on 4 vCPUs, summing to 1.9 h.", "r²SCAN+rVV10 single point, 26 runs: from 11 s (18 atoms, 48 k-points) to 43 s (30 atoms, 20 k-points) on 16 vCPUs, summing to 8.6 min.", "r²SCAN DFPT permittivity and Born charges with their ground state (6 atoms, 144 k-points, 192-point k-mesh for the field's response in a reduced basis): 71 s on 4 vCPUs (AMD EPYC).", "phono3py and FourPhonon, phonon Boltzmann transport with three-phonon scattering and randomly sampled four-phonon processes, after a fit of force constants to given forces (6 atoms, 2,023 three-phonon q-points): 2.3 min on 16 vCPUs (AMD EPYC).", "Together these used 11 vCPU-hours."]}}